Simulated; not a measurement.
{"formula": "MnNiCuIn", "space_group": "F-43m", "property": "optical response and colour of a metal", "method": {"name": "r²SCAN", "program": "dft", "known_error": "In our tests on 21 metals, its reflectance near 633 nm missed the measured one by 4 percentage points in the median, but by 19 to 28 in copper, TiN and AuAl₂, and in an earlier test by 38 in VN."}, "notes": ["The spectrum is that of independent particles, without local fields or spin–orbit coupling. The free electrons' damping isn't calculated, but taken as 0.1 eV. The transitions between bands are smeared by 0.1 eV, and their lifetimes, which would smooth peaks and dips, are left out.", "A reflectance is a flat surface's at normal incidence, and the colour is that of its mirror reflection in daylight. They and ε are means over polarisations. The film is free-standing and has that mean ε, and the sunlight is AM1.5G. The sphere is far smaller than the wavelength, and a value for a range is a mean over photon energy. The dip is the lowest clear local minimum from 390 to 750 nm, and its place is only rough.", "r²SCAN puts the filled d bands of Cu too high, so any transitions from them begin too low, in a true metal by some tenths of an eV. These are the figures of the magnetic order that is given, and can change much with that order. The plasma energy and colour can be far off if the moments are false.", "The lowest plasmon is taken as the first energy at which ε₁ rises through zero with an ε₂ under 2, or under 5 if that zero is sharp. The strongest peak of energy loss can lie far higher. Over 8 eV ε₁ often grazes zero, so the plasmon can be many eV wide, and another zero could have counted. Its energy hasn't been tested against measurement.", "The remaining notes are on the crystal's structure and ground state.", "r²SCAN can give a metal moments that are too large, or that the real one lacks, and can choose the wrong order."], "values": {"unscreened_plasma_energy_of_free_electrons_eV": 6.85, "lowest_plasmon_eV": 13.35, "interband_onset_eV": null, "reflectance_percent": {"450 nm": 44, "550 nm": 42, "633 nm": 54, "650 nm": 56}, "permittivity_at_633_nm": {"ε1": -4.7, "ε2": 9.9}, "dip_in_reflectance": {"wavelength_nm": 430, "reflectance_percent": 38}, "interband_ε2": {"0.5 eV": 26, "0.75 eV": 16, "1 eV": 6.9, "1.25 eV": 19, "1.5 eV": 10, "2 eV": 9.1, "3 eV": 11, "5 eV": 7.7}, "plasmonic_quality_−ε1/ε2_at_633_nm": 0.47, "colour_CIELAB": {"L*": 73, "a*": 7, "b*": 2, "C*": 7}, "sunlight_absorbed_by_an_opaque_piece_percent": 36, "daylight_through_a_10_nm_film_percent": 40, "absorption_of_a_small_sphere_in_water_um2_per_um3": {"400 to 700 nm": 23, "700 to 1350 nm": 6.4}, "mean_interband_ε2_from_800_to_2500_nm": 14}, "structure": {"cell": {"a": 6.093}, "sites": [["Mn", "4a", 0, 0, 0], ["Ni", "4c", 0.25, 0.25, 0.25], ["Cu", "4d", 0.75, 0.75, 0.75], ["In", "4b", 0.5, 0.5, 0.5]], "relaxed_in": "r²SCAN", "starting_structure": "a calculated one from the Open Quantum Materials Database"}, "ground_state": {"method": "r²SCAN", "program": "dft", "energy_above_hull_meV_per_atom": 55, "magnetic_order": "ferromagnetic"}, "notes_on_the_results": {"notes": ["The mean ε₁ first rises through zero at 2.28 eV, but with an ε₂ of 9.8 that is too damped to count as a plasmon. The lowest zero that is sharp, or has little loss, is the plasmon at 13.35 eV.", "Up to 8 eV, the mean ε₂ of the transitions between bands has local peaks of 19 at 1.2 eV, 13 at 3.5 eV and 9.3 at 5.2 eV. It is already over 1 at 0.3 eV, the lowest energy that is looked at, so no onset is given. A clear window, in which it stays under 1 just above the plasmon, is looked for only where the plasmon lies under 5 eV.", "Between 0.5 and 5 eV, a small sphere of it in water absorbs with its most prominent peak at 4.72 eV, where its cross-section for each volume is 63 μm² per μm³ and ε is −0.79 + 6.9i. The sphere's plasmon needs ε₁ near −3.5 and a small ε₂."]}, "run_times": {"this_property": ["r²SCAN single point with independent-particle optics (4 atoms, 16×16×16 k-mesh, 65 bands, k·p interpolation between the k-points, spin-polarised): 90 s on 4 vCPUs (AMD EPYC)."]}}